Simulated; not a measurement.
{"formula": "Pb3(AsO4)2", "space_group": "P2_1/c", "property": "a calculation that gave no result", "of": {"calculation": "a search for hops corrected by DFT", "settings": {"ion": "Pb", "by": "interstitial", "directions": 1}}, "method": {"name": "a search for hops corrected by DFT, for the crystal as relaxed in r²SCAN", "program": "UPET 0.3.1, and the DFT code"}, "notes": ["The remaining notes are on the crystal's structure and ground state.", "The gap in r²SCAN is typically 20 to 30% too narrow, by our tests.", "With spin–orbit coupling a gap in r²SCAN is usually too narrow, so it needn't be nearer the real one than the gap without."], "structure": {"cell": {"a": 7.511, "b": 6.221, "c": 9.434, "beta": 114.78}, "sites": [["Pb", "2a", 0, 0, 0], ["Pb", "4e", 0.3776, 0.0882, 0.7873], ["As", "4e", 0.2028, 0.5181, 0.9026], ["O", "4e", 0.0359, 0.0354, 0.7203], ["O", "4e", 0.255, 0.201, 0.5233], ["O", "4e", 0.2799, 0.7378, 0.0162], ["O", "4e", 0.3195, 0.0306, 0.2844]], "relaxed_in": "r²SCAN", "starting_structure": "a measured one from the Crystallography Open Database"}, "ground_state": {"method": "r²SCAN", "program": "dft", "energy_above_hull_meV_per_atom": 0, "magnetic_order": "none"}, "notes_on_the_results": {"notes": ["No barrier is given for interstitial Pb, since one candidate hop's saddle wasn't reached or wasn't sought, and the learned potential's rough energy halfway along it, 0.29 eV in this supercell, leaves open that this hop gives a lower path, once 0.30 eV is allowed for that energy's error. The search ran in the learned potential PET-OMat, in a supercell of 52 atoms that repeats every 9.4 Å, with the crystal's lattice held. The interstitial is made by adding Pb²⁺, against a uniform background charge. As the potential relaxes it in this supercell, without DFT, the interstitial can rest in several forms. Form A is a pair of Pb atoms 2.98 Å apart that share one Pb1 site. Form B, which is 0.45 eV higher, is at (0.59, 0.21, 0.07), with 4 O at 2.35 to 2.59 Å, 1 more O at 2.86 Å, 2 As at 2.98 to 3.20 Å and 2 Pb at 3.00 to 3.16 Å (1 atom of O has moved 1.1 Å). Energies are counted from the interstitial's lowest form, and the potential's values, in the same supercell, are in brackets. Those values, all of the potential's other figures below and the lengths of the hops come from structures that the potential relaxed and DFT didn't. The interstitial's hop calculated in r²SCAN is one from form A to form A, in which 4 atoms move, but not in step, by 3.85, 3.04, 1.21 and 1.21 Å, with its saddle at 0.95 eV (0.46). The potential's own energies, on structures that it relaxed and DFT didn't, give 0.46 eV in this supercell. Taken as they stand, DFT's give a path in the (1 0 −2) plane at 0.95 eV. That figure is at best an upper limit, and doesn't count as a value. Within one search, any second potential only recalculates the energies, with no atom moved, and its figures aren't given here."]}, "run_times": {"this_calculation": ["The learned potential PET-MAD, relaxations and nudged elastic bands for an interstitial's hops, then single points of the smaller cell in PET-OMat (53 atoms, at least 5 paths, minima and saddles relaxed again with 313 atoms): 28 min on 16 vCPUs (Intel Xeon).", "The learned potential PET-OMat, relaxations and nudged elastic bands for an interstitial's hops, then single points of the smaller cell in PET-MAD (53 atoms, at least 5 paths, minima and saddles relaxed again with 313 atoms): 46 min on 16 vCPUs (Intel Xeon).", "The learned potential PET-OMat, finite-difference Hessian to precondition DFT's steps, 2 runs (53 atoms): 41 to 42 s each on 4 vCPUs (AMD EPYC).", "r²SCAN single point, 13 runs (53 atoms, 1 k-point, charged cell): 7 to 18 s each on 4 vCPUs (AMD EPYC), summing to 2.4 min.", "Together these used 20 vCPU-hours."]}}